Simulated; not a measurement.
{"material": "amorphous In₅₆Al₁₈Sn₁₅Si₁₁ oxide", "family": "amorphous oxide semiconductors", "design": {"base": "In", "second": "Al", "second_percent": 18, "third": "Sn", "third_percent": 15, "fourth": "Si", "fourth_percent": 11}, "nominal_atomic_percent": {"Al": 6.84, "In": 21.29, "O": 61.98, "Si": 4.18, "Sn": 5.7}, "method": "The learned potential PET-MAD-S 1.6 cooled 6 melts of about 100 atoms (starting temperature 3000 to 3400 K) at 67 to 74 K/ps, with its pressure corrected to DFT's, to 45% of their starting temperature, and then to 300 K in a few ps. r²SCAN+rVV10 then relaxed each glass's atoms and volume at 0 K. Springs kept the hot anions from pairing. So fast a quench leaves more disorder than a real glass has, and the composition may really crystallise or unmix. VASP then calculated the cells in r²SCAN+rVV10 at one k-point, without spin. A cell counts as relaxed if no force is over 0.15 eV/Å. A learned potential proposes how the ions follow a strain or a field, and directions in which it slides are pinned. That can leave one cell's modulus a fifth too high. The moduli are Voigt's averages, an upper bound. Neighbours are counted within 1.32 times the cation's usual distance to its three nearest anions, and their means are over the cations. The mean bond length averages each kind of bond's median. The formation energy is from the elements' crystals and molecules, whose runs had their own cutoff and k-meshes, with no correction. The electrons' responses are plain r²SCAN's. ε∞ is from our DFT code, by perturbation theory on a 3×3×3 mesh, with the cells as VASP had relaxed them. The ions' part of κ is VASP's, with Born charges from a finite field at one k-point. The spectrum is VASP's, of independent electrons on a 3×3×3 mesh, with the empty bands raised by HSE06's shift. Tauc's line is fitted where α is 30,000 to 200,000 per cm, and no gap is given where it ends well below the cells' lowest transitions. The index is at 633 nm, from our DFT code's ε∞, with that spectrum's dispersion.", "check_against_measurements": {"summary": "Against measurements on dense films and bulk glasses of oxides and oxynitrides, this method's mean error, and its root-mean-square error in a change, were: density 1% low and 5% (45 cases); Young's modulus 18% low and 21% (29 cases); index 1% high and 3% (34 cases); dielectric constant κ 3% low and 37% (76 cases); Tauc gap 13% low and 23% (31 cases, and 1 with no value). Over amorphous materials of all sorts, they were 1% high and 2% for 50 bond lengths, and 1% high and 13% for 53 coordination numbers. No formation energy or thermal conductivity was compared. Those cases had ε∞ from VASP's finite field at one k-point, so the index and κ with our DFT code's ε∞ haven't been compared with measurements.", "properties": {"density": {"bar": "met", "least_change_taken_as_resolved": "12%"}, "Young's modulus": {"bar": "missed, with an error in a change of 21% (23% among films), against a bar of 11% and 64% for predicting no change", "least_change_taken_as_resolved": "26%"}, "refractive index": {"bar": "missed, with an error in a change of 4.1% among films, against a bar of 3.5% and 19% for predicting no change", "least_change_taken_as_resolved": "7%"}, "dielectric constant κ": {"bar": "missed, with an error in a change of 37% (45% among films), against a bar of 15% and 90% for predicting no change", "least_change_taken_as_resolved": "57%"}, "mean bond length": {"bar": "missed, with an error in a change of 2.7% among films, against a bar of 2% and 22% for predicting no change", "least_change_taken_as_resolved": "4%"}, "mean coordination number": {"bar": "missed, with an error in a change of 13% (15% among films), against a bar of 10% and 69% for predicting no change", "least_change_taken_as_resolved": "17%"}}}, "density_g_per_cm3": {"mean": 5.744, "standard_error": 0.03, "cells": 6}, "youngs_modulus_gpa": {"mean": 110.101, "standard_error": 3.496, "cells": 6}, "refractive_index": {"mean": 1.998, "standard_error": 0.007, "cells": 4}, "static_dielectric_constant": {"mean": 13.482, "standard_error": 0.686, "cells": 4}, "mean_coordination": {"mean": 5.269, "standard_error": 0.013, "cells": 6}, "mean_bond_length_angstrom": {"mean": 2.038, "standard_error": 0.003, "cells": 6}, "formation_energy_ev_per_atom": {"mean": -2.166, "standard_error": 0.012, "cells": 6}, "reuss_lower_bound_on_youngs_modulus_gpa": 103.845, "neighbours": {"Al": {"O": {"number": 4.463, "median_distance_angstrom": 1.794}}, "In": {"O": {"number": 5.614, "median_distance_angstrom": 2.153}}, "O": {"Al": {"number": 0.495, "median_distance_angstrom": 1.794}, "In": {"number": 1.927, "median_distance_angstrom": 2.153}, "Si": {"number": 0.27, "median_distance_angstrom": 1.631}, "Sn": {"number": 0.541, "median_distance_angstrom": 2.052}}, "Si": {"O": {"number": 4.0, "median_distance_angstrom": 1.631}}, "Sn": {"O": {"number": 5.882, "median_distance_angstrom": 2.052}}}, "notes_on_the_results": {"remarks": ["HSE06's highest filled and lowest empty levels at Γ, which may be a defect's, lie 2.66, 2.87, 2.76, 2.52 eV apart in the cells. It puts the six levels on each side of the gap 1.11 eV further apart, on average, than r²SCAN does.", "No Tauc gap is given, since the fitted line ends below the cells' lowest transitions.", "The cells' own indices are 2.013, 1.981, 1.999, 2.000, and those cells' mean density is 5.780 g/cm³."]}, "run_times": ["r²SCAN response to a field in our DFT code, 4 runs (97 to 100 atoms): 27 to 31 s each on one H100."]}